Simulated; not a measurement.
{"formula": "AgBi2Se3Cl", "space_group": "P2_1/m", "property": "doping limits", "method": {"name": "r²SCAN+rVV10 supercells of the charged native defects, at one k-point, corrected for their size, and set against HSE06's band edges", "program": "VASP 6.6.1, with our DFT code for the band edges and the permittivity, and pydefect 0.10.1 for the correction", "known_error": "Where two crystals' limits differed by 0.75 eV or more, the one with the lower value had reached the higher measured carrier density in 26 of 26 p-type pairs, mostly against three oxides, and 36 of 47 n-type ones, and in wide gaps the limits can be too hopeful by 0.7 eV or more."}, "notes": ["The limits are from vacancies of Ag, Bi, Se and Cl; interstitial Ag, Bi, Se and Cl; the antisites Cl on Se, Cl on Ag, Cl on Bi, Se on Ag, Se on Bi, Ag on Cl, Ag on Se, Bi on Cl, Bi on Ag, Se on Cl, Ag on Bi and Bi on Se. Net charges are in brackets, with any spin. With its electrons paired, each is taken at its usual charges, or, if it has none, at growing charges of both signs, up to one that is too great for it, and beyond 4 only as far as its ions' full charges lead. Unpaired electrons are tried where one of those states has a level for them. A listed state needn't be the defect's stable one anywhere in the gap, and at a high charge may include carriers that the host traps beside it. The supercell has 56 atoms, and its images lie 11.5 Å apart. There, at one mean-value k-point, away from Γ, VASP relaxed 126 defect structures with PBEsol, and then, with r²SCAN+rVV10, each defect's best at each charge that it held. A relaxation stops, often at its first step in the second functional, once it is predicted to gain under 4 meV more in the first or 8 meV in the second, and that gain is counted. One that runs out of steps may have up to 50 meV left. The size correction (after Kumagai and Oba) uses a static permittivity of 21 to 115 by axis.", "A limit is the Fermi level at which the first of these native defects costs nothing, and says nothing of whether a dopant dissolves or is shallow. The growth may be as rich in Cl as the element is at 0 K, and isn't limited by the hot gas.", "The remaining notes are on the crystal's structure and ground state.", "r²SCAN+rVV10 puts Cu's and Ag's filled d levels too high, so such a compound's gap is typically 0.6 to 1.1 eV too narrow, and can close.", "With spin–orbit coupling a gap in r²SCAN+rVV10 is usually too narrow, so it needn't be nearer the real one than the gap without."], "values": {"host_band_gap_eV": 1.1, "p_type_limit_above_valence_band_eV": 0.28, "n_type_limit_below_conduction_band_eV": 0.22, "growth_for_these_limits": "the best for each doping"}, "structure": {"cell": {"a": 8.025, "b": 4.105, "c": 11.145, "beta": 104.13}, "sites": [["Ag", "2e", 0.0488, 0.25, 0.4136], ["Bi", "2e", 0.1912, 0.25, 0.9329], ["Bi", "2e", 0.5334, 0.25, 0.3425], ["Se", "2e", 0.0458, 0.25, 0.151], ["Se", "2e", 0.2024, 0.25, 0.6649], ["Se", "2e", 0.69, 0.25, 0.5884], ["Cl", "2e", 0.5948, 0.25, 0.9021]], "relaxed_in": "r²SCAN+rVV10", "starting_structure": "a measured one from the Crystallography Open Database"}, "ground_state": {"method": "r²SCAN+rVV10", "program": "our DFT code", "energy_above_hull_meV_per_atom": 0, "magnetic_order": "none"}, "notes_on_the_results": {"notes": ["Aligned by the mean electrostatic potential, HSE06's valence-band top lies 0.28 eV below r²SCAN+rVV10's, and its conduction-band bottom 0.13 eV above r²SCAN+rVV10's, whose gap is 0.69 eV with the supercell's settings. These values leave out spin–orbit coupling, which narrows the ground state's gap by 0.23 eV. The chemical potentials are bounded by the crystal's competing phases, calculated in our DFT code with r²SCAN+rVV10 at 0 K. Any lower form of its own formula is ignored.", "p-type limit: 0.28 eV, counted from the valence-band top into the gap. With the Fermi level there, Cl on Se (+) and Bi on Ag (2+) cost nothing. By HSE06's edges that is too near the edge to tell whether p-type doping is hindered. This is in the growth that favours p-type doping most, with chemical potentials, counted from the elements at 0 K, of −0.17 eV for Ag, −1.06 eV for Bi, −0.05 eV for Se and −1.38 eV for Cl, in equilibrium with solid AgBiSe₂ from the Materials Project and solid AgSe₂ (structure by analogy). The limit depends on how stable solid AgSe₂ really is, for which only a predicted structure was used.", "In that growth, with the Fermi level at the valence-band top, the formation energies, in the order in which the donors would pin it, are −0.28 eV for Cl on Se (+), −0.55 eV for Bi on Ag (2+), 0.23 eV for Se on Ag (3+), 0.25 eV for the Se vacancy (2+), 0.69 eV for Se on Ag (2+, spin 1/2), 0.35 eV for the Cl vacancy (+), 1.08 eV for Ag on Se (3+), 1.25 eV for interstitial Bi (3+), 0.42 eV for Se on Bi (+), 1.02 eV for Ag on Se (2+, spin 1/2), 2.07 eV for Bi on Cl (4+), 1.15 eV for Ag on Cl (2+), 0.68 eV for interstitial Ag (+), 2.07 eV for Bi on Cl (3+, spin 1/2), 0.88 eV for interstitial Cl (+), 0.95 eV for Ag on Se (+), 1.96 eV for interstitial Bi (2+, spin 1/2), 2.28 eV for Bi on Cl (2+), 1.33 eV for Se on Ag (+), 1.97 eV for Ag on Cl (+, spin 1/2) and 2.92 eV for Bi on Cl (+, spin 1/2). Where a defect costs more at a greater charge, by these energies it never takes that charge with the Fermi level in the gap. Cl on Se (+) has 3 Ag at 2.84 to 2.93 Å and 3 Bi at 3.07 to 3.18 Å, where Se had 3 Ag at 2.77 to 2.86 Å and 3 Bi at 2.97 to 3.01 Å.", "n-type limit: 0.22 eV, counted from the conduction-band bottom into the gap. With the Fermi level there, the Ag vacancy (−) costs nothing. By HSE06's edges that is too near the edge to tell whether n-type doping is hindered. This is in the growth that favours n-type doping most, with chemical potentials, counted from the elements at 0 K, of 0.00 eV for Ag, −0.60 eV for Bi, −0.37 eV for Se and −1.49 eV for Cl, in equilibrium with elemental Ag, solid BiSeCl from the Materials Project and solid Ag₂Se from the Materials Project.", "In that growth, with the Fermi level at the conduction-band bottom, the formation energies, in the order in which the acceptors would pin it, are −0.22 eV for the Ag vacancy (−), −0.18 eV for Ag on Bi (2−), −0.05 eV for Se on Cl (−), 0.04 eV for the Bi vacancy (3−), 0.40 eV for Cl on Bi (4−), 1.19 eV for Cl on Ag (2−), 1.87 eV for Ag on Se (3−), 2.96 eV for Ag on Cl (4−), 1.60 eV for interstitial Se (2−), 2.60 eV for Ag on Cl (3−, spin 1/2), 1.78 eV for the Se vacancy (2−), 1.85 eV for Cl on Bi (2−), 1.97 eV for Bi on Cl (2−), 0.99 eV for interstitial Cl (−), 2.07 eV for Ag on Se (2−, spin 1/2), 2.39 eV for Ag on Cl (2−), 1.34 eV for the Cl vacancy (−), 1.45 eV for Bi on Se (−), 1.73 eV for Cl on Ag (−, spin 1/2), 1.94 eV for Ag on Se (−), 2.00 eV for the Se vacancy (−, spin 1/2) and 2.26 eV for Bi on Cl (−, spin 1/2). Where a defect costs more at a greater charge, by these energies it never takes that charge with the Fermi level in the gap. Around the Ag vacancy (−), its 6 nearest Se (at first 2.77 to 2.94 Å away) move by under 0.05 Å on average, and its 2 nearest Ag (at first 3.05 Å away) move about 0.05 Å inwards.", "Interstitial Bi (5+), interstitial Bi (4+), Cl on Ag (2+), Cl on Ag (+), Cl on Bi (2+), Cl on Bi (+), Ag on Cl (4+), Ag on Cl (3+), Bi on Ag (4+) and Bi on Ag (3+) are left out, since each doesn't hold that charge here, and takes electrons from the valence band or from distant atoms. Cl on Ag (4−), Cl on Ag (3−), Ag on Cl (−), Bi on Cl (4−) and Bi on Cl (3−) are left out, since each doesn't hold that charge here, and gives electrons to the conduction band or to distant atoms. Whether a defect holds a charge was tested only in PBEsol or r²SCAN, so a state that is left out might be held with the Fermi level between r²SCAN's band edge and HSE06's. The p-type limit lies beyond r²SCAN's own band edge, so such a state could pin the Fermi level sooner. A hole or an electron in a wide orbital that is made of a band's own states is taken to move with that band's edge from r²SCAN to HSE06. The formation energies above include that change, which is 0.56 eV for Se on Ag (+), 0.28 eV for Se on Ag (2+, spin 1/2), 0.28 eV for Ag on Cl (+, spin 1/2), 0.56 eV for Ag on Se (3+), 0.28 eV for Ag on Se (2+, spin 1/2), 0.56 eV for Bi on Cl (4+), 0.28 eV for Bi on Cl (3+, spin 1/2), 0.13 eV for the Se vacancy (−, spin 1/2), 0.26 eV for Ag on Cl (2−), 0.26 eV for Ag on Cl (4−) and 0.13 eV for Ag on Cl (3−, spin 1/2)."]}, "run_times": {"this_property": ["Our DFT code, r²SCAN single point (14 atoms, 30 k-points): 15 s on 4 vCPUs (AMD EPYC).", "Our DFT code, r²SCAN single point (14 atoms, 120 k-points): 10 s on 16 vCPUs (AMD EPYC).", "Our DFT code, r²SCAN single point with band energies, 2 runs (14 atoms, 70 k-points): 16 s (bands at 79 k-points) and 20 s (bands at 134 k-points) on 16 vCPUs (AMD EPYC).", "Our DFT code, r²SCAN single point with band energies, 3 runs (14 atoms, 70 k-points): from 20 s (bands at 5 k-points) to 22 s (bands at 10 k-points) on 4 vCPUs (AMD EPYC), summing to 63 s.", "Our DFT code, HSE06 single point with band energies (14 atoms, 48 k-points, bands at 6 k-points): 5.1 min on 16 vCPUs (AMD EPYC).", "Our DFT code, HSE06 single point (14 atoms, 48 k-points): 3.6 min on 16 vCPUs (AMD EPYC).", "Our DFT code, r²SCAN single point with band energies (14 atoms, 70 k-points, bands at 4 k-points): 19 s on 4 vCPUs (AMD EPYC).", "Our DFT code, r²SCAN DFPT Γ-point phonons, permittivity and Born charges with their ground state (14 atoms, 70 k-points, 270-point k-mesh for the density and further k-points of its own for the field's response): 5.3 min on 16 vCPUs (AMD EPYC).", "Our DFT code, r²SCAN DFPT Γ-point phonons with their ground state (14 atoms, 240 k-points): 2.6 min on 16 vCPUs (AMD EPYC).", "pydefect, finite-size charge corrections, 173 runs: 2 to 4 s each on 4 vCPUs, summing to 7.3 min.", "Its runs, timed or not, include those on the perfect crystal, and any on an element, but not those behind its hull of competing phases."]}}